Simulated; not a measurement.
{"formula": "Ca2Pt9Ga6", "space_group": "P6/mmm", "property": "orbital make-up of the electronic states", "method": {"name": "r²SCAN, with Löwdin's projections of the states", "program": "our DFT code", "known_error": "In our tests on 61 crystals, our DFT code and VASP agreed within 0.05 eV on a centre and 1 point on a share nine times in ten, but another choice of orbitals often changes a share by 10 to 60% of itself, and typically moves a centre by 0.1 eV, or by 0.3 for an early metal's d and 0.7 for a metal's p."}, "notes": ["Our DFT code projects the states on free atoms' orbitals, made orthogonal by Löwdin's method, and our own script averages over energy, so counts and shares are approximate.", "A shell's centre is the mean energy of the middle 80% of its filled states, over all its element's atoms, and its marks are the means around their 10% and 90% points. Its count includes its share of the bonds, so a formally empty shell has one too.", "Energies are from the Fermi level, and states are counted down to −12 eV, or −17 for Ga 4s and Ga 4p. A shell may have gaps between its marks, so its centre is a mean and needn't be a level. Weight in a distant band can pull a mark far out, and the centre too.", "Densities of states are of both spins, and are converged to about 5%, except beside narrow peaks and in dips. Those at the Fermi level are averaged over about 0.1 eV, so beside a steep edge they take in its tail.", "The rest of the states lies in shells that aren't named, such as most elements' outer s, or in no orbital, as between the atoms. Most metals' empty p shells aren't projected on, so their neighbours' counts and shares take in part of that weight.", "The empty d shell of Ca is projected on for the shares, and not for the counts.", "The d shell of Ca is wide enough to take in part of the neighbours' states, so its weight at the Fermi level can be too high.", "These states are calculated without spin–orbit coupling, which would split Pt 5d."], "structure": {"cell": {"a": 5.596, "c": 11.724}, "sites": [["Ca", "2e", 0, 0, 0.1956], ["Pt", "3f", 0.5, 0, 0], ["Pt", "6i", 0.5, 0, 0.332], ["Ga", "2d", "1/3", "2/3", 0.5], ["Ga", "4h", "1/3", "2/3", 0.1655]], "relaxed_in": "r²SCAN", "starting_structure": "a calculated one from the Alexandria database"}, "values": {"filled_shells": {"Pt 5d": {"electrons_per_atom": 9.0, "centre_eV": -3.45, "lower_mark_eV": -5.7, "upper_mark_eV": -1.7}, "Ga 4s": {"electrons_per_atom": 1.2, "centre_eV": -7.25, "lower_mark_eV": -9.8, "upper_mark_eV": -1.8}, "Ga 4p": {"electrons_per_atom": 2.3, "centre_eV": -3.93, "lower_mark_eV": -7.4, "upper_mark_eV": -0.5}}, "states_at_the_fermi_level_per_eV_per_atom": 0.33, "mean_states_per_eV_per_atom_in_ranges_from_the_fermi_level": {"−1.5 to 0 eV": 0.39, "−0.3 to 0 eV": 0.37, "0 to 0.3 eV": 0.33, "0 to 1.5 eV": 0.34}, "shares_at_the_fermi_level_percent": {"Pt 5d": 39, "Ga 4p": 38, "Ga 4s": 6, "Ca 3d": 5, "the rest": 12}, "states_at_the_fermi_level_per_eV_per_atom_of_its_element": {"Ca 3d": 0.14, "Pt 5d": 0.25, "Ga 4s": 0.059, "Ga 4p": 0.36}}, "ground_state": {"method": "r²SCAN", "program": "our DFT code", "energy_above_hull_meV_per_atom": 82, "magnetic_order": "none"}, "notes_on_the_results": {"notes": ["Within 1.5 eV of the Fermi level the density of states, per eV and atom and averaged over about 0.1 eV, is highest (0.57) at +1.20 eV. Within 1.5 eV of the Fermi level it is lowest (0.17) at +0.50 eV."]}, "run_times": {"this_property": ["Our DFT code, r²SCAN single point with density of states, 2 runs (17 atoms, 192 k-points, 1,176-point k-mesh for the density of states): 43 to 62 s each on 16 vCPUs (Intel Xeon).", "Of these, the runs added for the analysis of the shells (methods run: r²SCAN) used 11 vCPU-minutes.", "Of these, the runs added for the analysis of the Fermi level (methods run: r²SCAN) used 17 vCPU-minutes.", "A calculation may also rest on runs that weren't added for it."]}}